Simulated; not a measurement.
{"formula": "CoAsO4", "space_group": "C2/m", "property": "effective masses", "method": {"name": "r²SCAN+U+rVV10 without spin–orbit coupling or phonons, as the bare bands' conductivity masses, averaged over each edge's carriers at 300 K", "program": "The DFT code and BoltzTraP2 26.3.1"}, "notes": ["The layers lie in the bc plane.", "A carrier's mass is the harmonic mean over directions.", "The distance to the next band is the least at one k-point, among the states within 0.1 eV of the edge.", "Values are capped at 50 mₑ. A heavier mass is only rough, and the interpolation's noise can make it far too light.", "Coordinates of k are in the reciprocal axes of the conventional cell.", "The remaining notes are on the crystal's structure and ground state.", "In a compound of low-spin Fe, Co or Ni without moments, the gap in r²SCAN+U+rVV10 can be too wide as well as too narrow."], "caution": "Some of these results are doubtful; see the notes after them.", "values": {"electron_mass_mₑ": 1.3, "electron_masses_by_direction_mₑ": {"at 3° from c": 0.71, "along b": 1.3, "at 3° from the normal to the bc plane": 5.4}, "electron_mass_within_layers_mₑ": 0.92, "electron_density_of_states_mass_mₑ": 1.6, "effective_density_of_conduction_states_at_300_K_per_cm3": 5.1e+19, "conduction_bottom_at": "zone-boundary point k = (0, 0, 0.5)", "distance_to_the_next_conduction_band_eV": 0.88, "hole_mass_mₑ": 3.2, "hole_masses_by_direction_mₑ": {"along b": 1.4, "along a": 4.1, "normal to the ab plane": "over 50"}, "hole_mass_within_layers_mₑ": 2.6, "hole_density_of_states_mass_mₑ": 12, "effective_density_of_valence_states_at_300_K_per_cm3": 1.1e+21, "valence_top_at": "near k = (1, 0.17, −0.22)", "distance_to_the_next_valence_band_eV": 0.31}, "structure": {"cell": {"a": 10.242, "b": 2.823, "c": 4.839, "beta": 118.79}, "sites": [["Co", "2a", 0, 0, 0], ["As", "2d", 0, 0.5, 0.5], ["O", "4i", 0.1095, 0, 0.4505], ["O", "4i", 0.3972, 0, 0.0756]], "relaxed_in": "r²SCAN+U+rVV10 (U = 2.3 eV on Co)", "starting_structure": "a calculated one from the Alexandria database"}, "ground_state": {"method": "r²SCAN+U+rVV10", "program": "dft", "energy_above_hull_meV_per_atom": 87, "magnetic_order": "none"}, "notes_on_the_results": {"notes": ["Holes, whose edge lies at a point near k = (1, 0.17, −0.22): 1.44 mₑ along b, 4.08 along a and 130 normal to the ab plane, with a harmonic mean of 3.16. Within the layers the mass runs from 1.44 mₑ along b to 15.2 along c, with a harmonic mean of 2.63. Their density-of-states mass, with all bands and valleys, is 12.2 mₑ. At the edge's own wavevector, the next band lies 0.76 eV lower. Among the states within 0.1 eV of the edge, that vertical distance falls to about 0.31 eV.", "The remaining notes are on the crystal's structure and ground state.", "Another structure of this formula, one built by analogy with a form of RhAsO₄, in space group I4_1md, lies 68 meV per atom below the crystal."], "on_the_method": {"known_error": "We have no test on bands as narrow as its holes', whose masses depend strongly on the functional and the U, and whose real carriers often hop as small polarons."}}, "run_times": {"this_property": ["r²SCAN+U+rVV10 single point with band energies, 5 runs (6 atoms, 648 k-points): from 7 s (bands at 221 k-points) to 9 s (bands at 286 k-points) on 16 vCPUs (AMD EPYC), summing to 39 s.", "r²SCAN+U+rVV10 single point with band energies (6 atoms, 648 k-points, bands at 1 k-point): 8 s on 4 vCPUs (AMD EPYC).", "BoltzTraP2, band interpolation and Boltzmann transport (6 atoms, 3 bands, 739 irreducible k-points): 20 s on 4 vCPUs (AMD EPYC).", "Together these used 12 vCPU-minutes."]}}